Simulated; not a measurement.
{"formula": "CsAgHfCl6", "space_group": "P-31c", "property": "effective masses", "method": {"name": "r²SCAN+rVV10 without spin–orbit coupling or phonons, as the bare bands' conductivity masses, averaged over each edge's carriers at 300 K", "program": "The DFT code and BoltzTraP2 26.3.1"}, "notes": ["A carrier's mass is the harmonic mean over directions.", "The distance to the next band is the least at one k-point, among the states within 0.1 eV of the edge.", "A density-of-states mass gives the effective density of states at 300 K, and can lie under the conductivity mass where a band isn't parabolic.", "Spin–orbit coupling splits a degenerate valence top, and can make the holes' density-of-states mass lighter.", "Values are capped at 50 mₑ. A heavier mass is only rough, and the interpolation's noise can make it far too light.", "The remaining notes are on the crystal's structure and ground state.", "r²SCAN+rVV10 puts Cu's and Ag's filled d levels too high, so such a compound's gap is typically 1 to 2 eV too narrow, and can close."], "caution": "Some of these results are doubtful; see the notes after them.", "values": {"electron_mass_mₑ": 5.1, "electron_masses_by_direction_mₑ": {"in the ab plane": 3.6, "along c": 38}, "electron_density_of_states_mass_mₑ": 4.6, "effective_density_of_conduction_states_at_300_K_per_cm3": 2.5e+20, "conduction_bottom_at": "Γ", "distance_to_the_next_conduction_band_eV": 0.0, "hole_mass_mₑ": 21, "hole_masses_by_direction_mₑ": {"in the ab plane": 15, "along c": "over 50"}, "hole_density_of_states_mass_mₑ": 18, "effective_density_of_valence_states_at_300_K_per_cm3": 1.9e+21, "valence_top_at": "Γ", "distance_to_the_next_valence_band_eV": 0.0}, "structure": {"cell": {"a": 6.801, "c": 15.08}, "sites": [["Cs", "2b", 0, 0, 0], ["Ag", "2c", "1/3", "2/3", 0.25], ["Hf", "2d", "2/3", "1/3", 0.25], ["Cl", "12i", 0.0313, 0.3831, 0.6547]], "relaxed_in": "r²SCAN+rVV10", "starting_structure": "a calculated one from the Alexandria database"}, "ground_state": {"method": "r²SCAN+rVV10", "program": "dft", "energy_above_hull_meV_per_atom": 63, "magnetic_order": "none"}, "notes_on_the_results": {"notes": ["Holes, whose edge lies at Γ: 15.1 mₑ in the ab plane and 110 along c, with a harmonic mean of 21.2. Their density-of-states mass, with all bands and valleys, is 17.8 mₑ. Two bands meet at the edge, to within 5 meV."], "on_the_method": {"known_error": "We have no test on bands as narrow as its electrons' and holes', whose masses depend strongly on the functional, and whose real carriers often hop as small polarons."}}, "run_times": {"this_property": ["r²SCAN+rVV10 single point with band energies, 4 runs (18 atoms, 32 k-points): from 16 s (bands at 17 k-points) to 72 s (bands at 320 k-points) on 16 vCPUs (Intel Xeon), summing to 3.0 min.", "BoltzTraP2, band interpolation and Boltzmann transport (18 atoms, 10 bands, 40 irreducible k-points): 4 s on 4 vCPUs (Intel Xeon).", "Together these used 47 vCPU-minutes."]}}